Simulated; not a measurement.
{"formula": "Cu2HgGeTeSe3", "space_group": "Cm", "property": "surface energy and work function", "of": {"face": "(1 1 -1)", "terminations": ["half a plane of Hg, with Se at 0.71 Å beneath it as cut", "half a plane of Hg, with Se at 0.66 Å beneath it as cut"]}, "method": {"name": "r²SCAN+rVV10 on a slab", "program": "dft", "known_error": "In our r²SCAN tests, work functions were 0.2 eV too low on average and up to 0.7 (37 faces of 16 crystals), and five elements' mean surface energies within 21% of measurement; compounds' are untested."}, "notes": ["The surface stress is rough: in our test on one face of a metal, it went from 0.8 to 1.9 N/m with the mesh and the thickness.", "The cut leaves half of one plane on each side, and a face that ends in a whole plane can have very different values.", "The cut breaks 5.4 Cu–Se (2.39 to 2.41 Å), 4.0 Hg–Se (2.68 to 2.70 Å) and 1.3 Hg–Te (2.77 Å) bonds per nm², for the two new faces together.", "The slab's two sides differ, so its energy and stress are their means, and any pair of numbers is in the order of the terminations.", "The slab is bare and stoichiometric. A learned potential (PET-OMat) chose its cut and starting positions, from which r²SCAN+rVV10 relaxed it, with its middle held. A reconstruction may have been missed, and no other thickness was tried.", "The values leave out spin–orbit coupling.", "The remaining notes are on the crystal's structure and ground state.", "r²SCAN+rVV10 puts Cu's and Ag's filled d levels too high, so such a compound's gap is typically 0.6 to 1.1 eV too narrow, and can close."], "caution": "Some of these results are doubtful; see the notes after them.", "values": {"mean_surface_energy_J_per_m2": 0.51, "work_function_eV": null, "mean_tensile_surface_stress_averaged_over_directions_N_per_m": -0.3, "outer_atoms_move_out_from_slab_middle_A": [{"Hg": -1.04}, {"Hg": -1.06}]}, "structure": {"cell": {"a": 8.31, "b": 8.282, "c": 6.941, "beta": 126.05}, "sites": [["Cu", "4b", 0, 0.236, 0], ["Hg", "2a", 0.49, 0, 0.483], ["Ge", "2a", 0.9752, 0, 0.4796], ["Te", "2a", 0.3611, 0, 0.7716], ["Se", "2a", 0.8885, 0, 0.7549], ["Se", "4b", 0.3536, 0.2706, 0.2137]], "relaxed_in": "r²SCAN+rVV10", "starting_structure": "a calculated one from the Open Quantum Materials Database", "slab": {"atoms": 48, "thickness_A": 15.5, "surface_cell": {"a": 6.97, "b": 10.9, "gamma": 101.3}}}, "ground_state": {"method": "r²SCAN+rVV10", "program": "dft", "energy_above_hull_meV_per_atom": 25, "magnetic_order": "none"}, "notes_on_the_results": {"notes": ["The crystal has next to no gap, but the slab has one of 0.30 eV, and its Fermi level is taken at the middle of that. So its levels are unreliable, and aren't given as values.", "Relaxing moves Hg atoms by up to 1.2 Å, so the values are of a face that has rearranged, and may no longer end as it was cut.", "Another cut of this face gives 0.58 J/m², as the mean of its two sides."]}, "run_times": {"this_property": ["The learned potential PET-OMat, first guess at the structure, which DFT may not use (8 atoms): 7 s on 4 vCPUs (Intel Xeon).", "The learned potential PET-OMat, screening and relaxations of candidate slabs, 3 runs (at most 112 atoms): from 58 s (1 face) to 6.8 min (13 faces) on 16 vCPUs (AMD EPYC), summing to 8.9 min.", "r²SCAN+rVV10 relaxation in a fixed cell, 5 runs (cell with vacuum): from 1.7 min (24 atoms, 42 k-points, 6 steps) to 4.1 min (48 atoms, 24 k-points, 8 steps) on 16 vCPUs (AMD EPYC), summing to 14 min.", "r²SCAN+rVV10 single point, 10 runs: from 38 s (8 atoms, 1,200 k-points) to 3.1 min (48 atoms, 40 k-points, cell with vacuum) on 16 vCPUs (AMD EPYC), summing to 17 min.", "r²SCAN+rVV10 single point with band energies, 3 runs (cell with vacuum): from 2.4 min (24 atoms, 100 k-points, bands at 38 k-points) to 4.9 min (48 atoms, 40 k-points, bands at 17 k-points) on 16 vCPUs (AMD EPYC), summing to 11 min.", "Together these used 13 vCPU-hours.", "These runs were for 5 cuts of its faces together."]}}